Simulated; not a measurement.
{"fragment": "SiHI2", "formula": "SiHI2", "covered_by": "(Cp)*, 3 in the cell, or 1.9 a nm²", "abbreviations": {"Cp": "cyclopentadienyl, C5H5"}, "face": "CoSi(100)", "about": "Part of a network of reactions for the thermal atomic layer deposition of CoSi on itself. The slab was cut from the crystal at rev-vdW-DF2's lattice (a = 4.419 Å), and is 7.5 Å thick, with its lowest 50% of atoms held and Co and Si outermost. In rev-vdW-DF2 it had the lowest surface energy, by only 1 to 3%, of 29 endings of 6 low-index faces that aren't polar, each in its smallest cell, at chemical potentials midway between those of the film's equilibria with its two neighbouring solids. In rev-vdW-DF2's tests of this slab with Cl, CO and an adatom, a finer k-mesh than the energies' moved an energy of adsorption by up to 0.008 eV (0.5%), a wider cell (where the site was the same) by 0.005 eV (0.3%), and more held layers by 0.01 eV (0.7%), where the percentages are of those energies' mean size. The clean slab has no moment in rev-vdW-DF2, but r²SCAN+rVV10 has a magnetic state that is 20 meV an atom lower, which isn't used.", "method": "Plane-wave PAW DFT in our DFT code. rev-vdW-DF2 made the structures and vibrations, from starts that learned potentials proposed, and r²SCAN+rVV10, optB88-vdW and RPBE are single points on those structures. optB88-vdW is close kin to rev-vdW-DF2, so their agreement shows little. RPBE has no dispersion, so it binds large fragments too weakly, to the slab and to each other. A star marks what is adsorbed. Energies are electronic, with no zero-point energy unless they say so. PET-MAD ran with D3 dispersion. The slab is Co64Si64, with its lowest 64 atoms held, in a cell of 1.56 nm² by 25 Å, with a dipole correction. Its k-mesh is 2×2 shifted for structures and 2×2 shifted for energies, which are extrapolated from a Gaussian smearing of 0.2 eV. Each energy had a search for lower electronic states. rev-vdW-DF2's also tested for a magnet, and the other methods have spin only where it found one. In a bond or a structure the slab's atoms are marked (s) and the layer's (l), and z is from the slab's highest atom under the layer alone. Atoms count as bonded within 1.22 times the sum of their covalent radii plus 0.1 Å, and hollows of different stacking aren't told apart. Wavenumbers are with the slab held still, so by the reduced mass the stretch of a bond to one of its atoms is too low, by up to about half where that atom is much the lighter. The layer is held still too, so the stretch of a heavy atom's bond to one of its light atoms can be several times too low. The layer's copies are spectators, and whatever the equation names is added to them. Every structure has that same count, which stay whole on the slab but are arranged anew, and its energy is taken against the layer alone, as its own search arranged it, which needn't be the lowest way. What is added can squeeze the spectators into the rest of a small cell, which can cost more than on a wide face at this coverage. Only a metal atom that is added, bare or in a complex, may bond to spectators, and not if one of its ligands is their like. Any other bond to one counts as another species, and so as another step. Whether such a layer would form, or last at a process's temperature, isn't tested here.", "the_layer_alone_in_rev-vdW-DF2": {"copies_by_their_bonds": {"C to 1 Co (×2); C to 1 Si": 3}}, "known_errors": ["Against 9 binding energies of H, O and small molecules on Ru, Rh and Ir, derived from measurements, the mean absolute error was 0.33 eV (29% of the mean size) in rev-vdW-DF2, 0.49 (43%) in r²SCAN+rVV10, 0.33 (29%) in optB88-vdW and 0.29 (25%) in RPBE. In rev-vdW-DF2, all of them were too strong. RPBE's error is mostly that of NH₃ and two alkanes, which it binds too weakly or not at all. In rev-vdW-DF2, 7 differences between them of over 0.2 eV (0.61 on average) were 25% off, and 100% had the right sign. So rev-vdW-DF2 missed our pass mark (0.2 eV and 25%, with differences under 50% off and 85% right in sign). Trends between faces are barely tested. No measured case had a halogen, a precursor or a large ligand, or was on Mo or a compound.", "That check is of clean faces. Among spectators only two values were checked, water's binding among O on Ru and CO's barrier to burning among O on Rh (with 0.44 of a layer, against the measured 0.5), and the mean absolute error was 0.18 eV (20% of the mean size) in rev-vdW-DF2, 0.33 (37%) in r²SCAN+rVV10, 0.18 (21%) in optB88-vdW and 0.27 (30%) in RPBE. These are too few for a pass.", "A lower arrangement may exist. A fragment that is no step's reactant has seldom had such a start.", "Of 161 random states and tops on covered faces, a search twice as long from another seed found one lower by over 0.1 eV for 29 (18%), by 1.12 eV at most, and only a higher one for 25. It found one for 1 of the 2 that had none.", "In 14 random cases with no spin in the narrower cells, VASP's r²SCAN+rVV10 gave the saddles' heights over their two ends within 0.008 eV of this program's on average (1.0% of their mean size), and 0.04 eV at worst."], "search": "The learned potential PET-MAD relaxed 72 starts, and then 32 changes to the lowest. Some were set aside, as it broke up (15 starts); it bonded to a spectator (8 starts). Another learned potential relaxed the lowest again. DFT relaxed 4 of the proposed structures.", "reaction": "2 HI(g) + SiH4(g) → SiHI2* + 2.5 H2(g)", "its_energy_eV": {"covered": {"rev-vdW-DF2": -3.61, "r²SCAN+rVV10": -3.91, "optB88-vdW": -3.5, "RPBE": -2.14, "range": "1.77 eV, 54% of their mean size (0.41 eV without RPBE)", "signs": "agree"}, "clean": {"rev-vdW-DF2": -3.84, "r²SCAN+rVV10": -4.13, "optB88-vdW": -3.66, "RPBE": -2.48}}, "rise_from_the_clean_face_eV": {"rev-vdW-DF2": 0.23, "r²SCAN+rVV10": 0.22, "optB88-vdW": 0.17, "RPBE": 0.34, "range": "0.17 eV, 71% of their mean size (0.06 eV without RPBE)", "signs": "agree"}, "in_rev-vdW-DF2": {"bonded": "Si to 2 Co and 2 Si; H to 1 Co; I to 1 Co", "bonded_on_the_clean_face": "I to 1 Co and 1 Si; Si to 2 Co and 3 Si; H to 1 Co; I to 1 Co", "bonds_to_the_slab_Å": {"Si2–Co(s)": [2.22, 2.26], "Si2–Si(s)": [2.72, 2.83], "H3–Co(s)": [1.57], "I4–Co(s)": [2.61]}, "own_bonds_Å": {"I1–Si2": 2.52, "Si2–H3": 1.76, "Si2–I4": 2.8}, "bader_charge_e": -0.14, "bader_charges_e": {"I1": -0.44, "Si2": 0.97, "H3": -0.37, "I4": -0.31}, "work_function_eV": {"the_layer_alone": 4.33, "with_it": 4.5}, "wavenumbers_cm-1": "35 39 52 73 95 105 200 251 398 438 814 1703", "to_the_nearest_spectators_Å": ["H3–H(l) 2.25", "I1–H(l) 2.86", "I1–H(l) 3.00"], "structure_Å": "I1 0.00 0.00 3.36; Si2 -0.46 1.30 1.25; H3 -2.18 1.60 1.47; I4 0.39 3.74 2.33; Co(s) 0.26 0.89 -0.85; Si(s) -0.85 3.10 -0.90; Si(s) -1.39 -0.83 -0.17; Co(s) -2.23 1.42 -0.08; Co(s) 0.80 4.51 -0.14; H(l) -4.14 1.88 2.55; H(l) -1.54 -2.33 2.72; H(l) 2.22 -1.89 2.67"}, "notes": ["Some of the clean face's values are from a cell of another width."], "run_times": ["a search for a fragment's layers with the learned potential PET-MAD (228 atoms): 5,561 s on 16 vCPUs (AMD EPYC).", "anneals by molecular dynamics, and relaxations with a learned potential, and not DFT (158 atoms): 165 s on one shared H100.", "relaxations with a learned potential, and not DFT, 2 runs (158 to 162 atoms): 2 s each on one shared H100.", "rev-vdW-DF2 relaxation of a slab in our DFT code, 8 runs (158 to 162 atoms): 213 to 484 s each on 16 vCPUs (AMD EPYC, Intel Xeon).", "rev-vdW-DF2 single point on a slab in our DFT code, with a search for lower electronic states, 4 runs (158 to 162 atoms): 77 to 3,069 s each on 16 vCPUs (AMD EPYC).", "a search for a fragment's poses with the learned potential PET-MAD (132 atoms): 658 s on 16 vCPUs (AMD EPYC).", "a search for a fragment's poses among spectators with the learned potential PET-MAD (162 atoms): 656 s on 16 vCPUs (AMD EPYC).", "r²SCAN+rVV10 single point on a slab in our DFT code, with a search for lower electronic states, 2 runs (158 to 162 atoms): 296 to 322 s each on 16 vCPUs (AMD EPYC).", "optB88-vdW single point on a slab in our DFT code, with a search for lower electronic states, 2 runs (158 to 162 atoms): 69 to 102 s each on 16 vCPUs (AMD EPYC, Intel Xeon).", "RPBE single point on a slab in our DFT code, with a search for lower electronic states, 2 runs (158 to 162 atoms): 49 to 55 s each on 16 vCPUs (AMD EPYC).", "rev-vdW-DF2 force constants of an adsorbate by finite differences in our DFT code (162 atoms): 1,886 s on 16 vCPUs (Intel Xeon)."]}